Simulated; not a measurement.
{"formula": "MnCoRuSn", "space_group": "F-43m", "property": "Mössbauer parameters", "of": {"nucleus": "99Ru"}, "method": {"name": "r²SCAN", "program": "dft", "known_error": "In our tests its isomer shifts missed 11 measured ones by 0.06 mm/s on average, of a range of 1.9."}, "notes": ["The parameters are for atoms at rest. Velocities are for the γ ray of 89.4 keV. The coupling is eQVzz, for the excited level's tabulated quadrupole moment Q of +231 mb (Stone, IAEA, INDC(NDS)-0833, 2021).", "The hyperfine field rests on the calculated magnetic order, leaves out its orbital and dipolar parts, which can be as large, and isn't given as a value. In our tests on two oxides, with parallel spins, it was 0.9 and 2.9 times the measured one.", "The isomer shift is against Ru metal, from the density at the nucleus by a straight line that is fitted to the measured shifts of 11 sites. Four of those are complex ions, which we calculated in salts of our own choice. We haven't compared this nucleus's calculated couplings with measured ones.", "Spin–orbit coupling is left out, which can move the gradients at and beside Sn. In our tests it moved some heavy elements' by next to nothing, and Bi's in Bi₂Se₃ by over half.", "The gradients are those of the magnetic state, whose order, uneven filling of the orbitals or slight distortion can give a site a gradient or an asymmetry that the structure's symmetry forbids.", "The remaining notes are on the crystal's structure and ground state.", "r²SCAN puts the magnetic metals Cr, Fe and Co too low in energy beside many of their compounds, so one that has been made can seem unstable, most of all where that element is among its competing phases.", "r²SCAN can give a metal moments that are too large, or that the real one lacks, and can choose the wrong order."], "caution": "The crystal's structure or ground state is in some doubt; see the notes after the results.", "structure": {"cell": {"a": 6.145}, "sites": [["Mn", "4a", 0, 0, 0], ["Co", "4c", 0.25, 0.25, 0.25], ["Ru", "4d", 0.75, 0.75, 0.75], ["Sn", "4b", 0.5, 0.5, 0.5]], "relaxed_in": "r²SCAN", "starting_structure": "a calculated one from the Open Quantum Materials Database"}, "values": {"sites": {"Ru": {"isomer_shift_mm_per_s": -0.44, "quadrupole_coupling_mm_per_s": 0.17, "Vzz_1e21_V_per_m2": 2.15, "asymmetry": 0, "Vzz_axis": "along ⟨111⟩ (along its bonds to Mn and Sn)", "contact_hyperfine_field_T": null}}}, "ground_state": {"method": "r²SCAN", "program": "dft", "energy_above_hull_meV_per_atom": 39, "magnetic_order": "antiferromagnetic"}, "notes_on_the_results": {"notes": ["At Ru the calculation gives a contact hyperfine field of size 11.9 T.", "By Löwdin's projections, Ru's d orbitals hold 7.72 electrons, and dxy + dx²−y² − (dxz + dyz)/2 − dz² is +0.09, with z along the axis of Vzz. These counts move charge from anions to cations, so they compare only between sites with like neighbours, and to about 0.03 electron. A positive imbalance makes Vzz more positive, but uneven p orbitals, which aren't counted, often outweigh it.", "The structure's symmetry would allow no gradient at Ru, but the magnetic order, or a distortion too slight to be shown, breaks that symmetry.", "The remaining notes are on the crystal's structure and ground state.", "In its magnetic order, a distortion shifts atoms by up to 0.04 Å, which is averaged out in the structure that is given."]}, "run_times": {"this_property": ["r²SCAN single point with electric field gradients, 2 runs (8 atoms, spin-polarised): 87 s (1,728 k-points) and 3.3 min (4,000 k-points) on 16 vCPUs (AMD EPYC).", "r²SCAN single point (8 atoms, 864 k-points, spin-polarised): 64 s on 16 vCPUs (AMD EPYC).", "Together these used 93 vCPU-minutes."]}}